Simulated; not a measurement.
{"formula": "BiSnSbO6", "space_group": "P-31c", "property": "point defect", "of": {"defect": "Sn vacancy"}, "method": {"name": "r²SCAN supercell at one k-point, searched from several starting structures in PBEsol, corrected for its size, and set against HSE06's band edges", "program": "VASP 6.6.1, with our DFT code for the band edges and the permittivity, and pydefect 0.10.1 for the correction", "known_error": "This sort of defect wasn't checked systematically, but donors' levels deeper than 0.1 eV were 0.4 eV from measured ones on average, and anion vacancies' 0.6 eV, and localised holes were up to 0.8 eV too deep; formation energies were 0.5 eV off for Schottky and Frenkel pairs, nearly all in halides, and a like calculation of neutral oxygen vacancies was 0.8 eV off."}, "notes": ["Charges from +4 to −4 were calculated, in a supercell of 72 atoms whose images lie 9.9 Å apart. There, at one mean-value k-point, away from Γ, VASP relaxed 71 defect structures with PBEsol, and then, with r²SCAN, the best at each charge that the defect held. A relaxation stops, often at its first step in the second functional, once it is predicted to gain under 4 meV more in the first or 8 meV in the second, and that gain is counted. One that runs out of steps may have up to 50 meV left. The size correction (after Kumagai and Oba) uses a static permittivity of 23 to 24 by axis.", "At a charge of −2 or above, the vacancy's holes can bond the anions around it in many ways. So further starting structures brought those anions together, or moved one towards the empty site. The most promising new structures, if any, were also relaxed in r²SCAN, and count where it finds them clearly lower. A still lower one isn't ruled out.", "The remaining notes are on the crystal's structure and ground state.", "With spin–orbit coupling a gap in r²SCAN is usually too narrow, so it needn't be nearer the real one than the gap without."], "caution": "Some of these results are doubtful; see the notes after them.", "structure": {"cell": {"a": 5.359, "c": 9.925}, "sites": [["Bi", "2b", 0, 0, 0], ["Sn", "2c", "1/3", "2/3", 0.25], ["Sb", "2d", "2/3", "1/3", 0.25], ["O", "12i", 0.0104, 0.3699, 0.6395]], "relaxed_in": "r²SCAN", "starting_structure": "a calculated one from the Alexandria database"}, "values": {"host_band_gap_eV": 3.44, "stable_charges": [1, -1, -2, -3, -4], "further_charges_may_be_stable": true, "transition_levels": [{"charges": "+1/-1", "above_valence_band_eV": 0.6, "below_conduction_band_eV": 2.84}, {"charges": "-1/-2", "above_valence_band_eV": 0.89, "below_conduction_band_eV": 2.55}, {"charges": "-2/-3", "above_valence_band_eV": 0.95, "below_conduction_band_eV": 2.49}, {"charges": "-3/-4", "above_valence_band_eV": 0.98, "below_conduction_band_eV": 2.46, "kind": "hole localised at the defect"}], "formation_energy_with_fermi_level_at_valence_band_top_eV": {"+1": 6.15, "0": 6.77, "-1": 7.35, "-2": 8.24, "-3": 9.19, "-4": 10.18}, "formation_energy_with_fermi_level_in_mid_gap_eV": 3.29, "growth_for_these_energies": {"favours_the_defect": "most", "chemical_potentials_from_elements_at_0_K_eV": {"Sn": -3.41}, "in_equilibrium_with": ["the phases into which the crystal would decompose, in its place", "O₂ gas at 1000 K and 1 bar", "solid SnO₂ from the Materials Project"]}, "opposite_growth": {"chemical_potentials_from_elements_at_0_K_eV": {"Sn": -1.2}, "in_equilibrium_with": ["the phases into which the crystal would decompose, in its place", "solid SnO₂ from the Materials Project", "solid BiSbO₄ from the Materials Project", "solid Sb₂O₃ from the Materials Project", "solid Bi₂Sn₂O₇ from OQMD"], "adds_to_formation_energy_eV": 2.2}, "unpaired_electrons": {"+1": 1, "-1": 1, "-2": 0, "-3": 1, "-4": 0}, "capture_of_a_carrier": {"charge_before": -3, "captures": "electron", "zero_phonon_line_eV": 2.46, "relaxation_energy_eV": 1.28, "mean_phonon_energy_meV": 43, "huang_rhys_factor": 29.9, "classical_barrier_to_nonradiative_capture_eV": 0.27, "emission_peak_if_radiative_eV": 1.17, "emission_width_at_300_K_eV": 0.67}}, "ground_state": {"method": "r²SCAN", "program": "our DFT code", "energy_above_hull_meV_per_atom": 29, "magnetic_order": "none"}, "notes_on_the_results": {"notes": ["Aligned by the mean electrostatic potential, HSE06's valence-band top lies 0.48 eV below r²SCAN's, and its conduction-band bottom 0.21 eV above r²SCAN's, whose gap is 2.75 eV with the supercell's settings. These values leave out spin–orbit coupling, which narrows the ground state's gap by 0.38 eV. Unless it is said below, a deep level stays put while those edges move, so its depth changes by that edge's shift.", "The level (+1/−1) takes more than one electron at once, but there the charge 0 lies 0.02 eV higher, so near that a negative U isn't shown. At the level (−3/−4) the hole is localised on a single O (one with 1 Bi and 1 Sb neighbours). Its energy is taken from the orbital that it empties, in the distorted cell with that orbital filled, since r²SCAN would spread it out, and moves with the valence-band top from r²SCAN to HSE06.", "At a charge of −4, its 6 nearest O (at first 2.07 Å away) move about 0.15 Å outwards. At a charge of −2, its 6 nearest O (at first 2.07 Å away) move by up to 0.3 Å outwards and 0.3 Å inwards, and two O have formed a bond of 1.47 Å. At a charge of −1, with one unpaired electron and 89% of the atoms' spin on two O, its 6 nearest O (at first 2.07 Å away) move by up to 0.3 Å outwards and 0.5 Å inwards, and two O have formed a bond of 1.36 Å. At a charge of +1, with one unpaired electron and 71% of the atoms' spin on two O, one O atom nearby moves 2.2 Å, into the empty site, and then has 2 O at 1.38 Å. At a charge of −3 the defect has the localised hole. 80% of its orbital is on one O, with 7% on another O nearby. The first O's bond to Sb, of 1.91 Å, lengthens by 0.07 Å, and its bond to Bi, of 2.13 Å, lengthens by 0.29 Å.", "These energies put the crystal 29 meV per atom above its competing phases of other formulas, which is within the functional's error, so it is taken as level with them, which narrows the chemical potentials' range or fixes them.", "At a charge of −3 the defect can capture an electron from the conduction-band bottom, which frees 2.46 eV. The atoms then move, by 4.3 amu^½ Å in mass-weighted distance, and give 1.28 eV to phonons, so the emission peaks at 1.17 eV. Of that relaxation, 0.42 eV is the correction for the cell's size, mostly for the ions' polarisation beyond it. The motion and its forces are only those within the cell. By the forces that set off that motion, the phonons' mean energy is 43 meV, and so the Huang–Rhys factor is 30. That makes the band 0.55 eV wide at half its height in the cold, and 0.67 eV at 300 K. The two states' parabolas cross 0.27 eV up, which is the classical barrier to capture without light. Any error in HSE06's gap passes into these energies. Stiff modes rule the phonons' mean energy, so the Huang–Rhys factor is a lower bound. In our tests in GaN, this method's emission peaks were 0.15 to 0.9 eV too low.", "With the Fermi level at the valence-band top, Sb on Sn's site and a distant vacancy of Sb together cost 0.6 eV less, so there this vacancy may turn into such a pair.", "O₂ is taken as no richer than at 1000 K and 1 bar, and all else is at 0 K. With the Fermi level less than 0.90 eV below the conduction-band bottom its energy is below zero, so it would form until it had pushed the Fermi level back.", "The size correction reaches 2.4 eV, so the energy at a charge of −4 is less sure. The charges −2 and −3 are stable by 0.03 eV at most, which is within this method's error, so they may not all be stable. Only the nearest neighbours are listed, so longer bonds may be left out. In such a compound of Bi, HSE06's gap may be too wide as well as too narrow, and the levels' depths err with it. The edges' error also passes into the formation energies of charged states, and of those with a shallow or localised carrier.", "The remaining notes are on the crystal's structure and ground state.", "Without spin–orbit coupling, a wide gap in r²SCAN of an oxide of Bi is typically within about 10% of the measured edge of absorption."]}, "run_times": {"this_property": ["Our DFT code, r²SCAN single point (18 atoms, 48 k-points): 13 s on 4 vCPUs (AMD EPYC).", "Our DFT code, HSE06 single point (18 atoms, 48 k-points): 42 s on 16 vCPUs (AMD EPYC).", "Our DFT code, r²SCAN single point with band energies (18 atoms, 75 k-points, bands at 4 k-points): 10 s on 4 vCPUs (AMD EPYC).", "Our DFT code, r²SCAN DFPT Γ-point phonons, permittivity and Born charges with their ground state (18 atoms, 48 k-points, further k-points of its own for the field's response): 47 s on 16 vCPUs (AMD EPYC).", "pydefect, finite-size charge corrections, 73 runs: 2 to 4 s each on 4 vCPUs, summing to 2.9 min.", "Its runs, timed or not, include those on the perfect crystal, and any on an element, but not those behind its hull of competing phases."]}}